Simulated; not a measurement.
{"formula": "Ag2BiO3", "space_group": "Pnn2", "property": "point defect", "of": {"defect": "S on O's site", "site": ["O", "4c", 0.1085, 0.7139, 0.5075]}, "method": {"name": "r²SCAN supercell at one k-point, searched from several starting structures in PBEsol, corrected for its size, and set against HSE06's band edges", "program": "VASP 6.6.1, with our DFT code for the band edges and the permittivity, and pydefect 0.10.1 for the correction"}, "notes": ["The band edges are HSE06's, by our DFT code, 1.6 eV apart. Aligned by the mean electrostatic potential, HSE06's valence-band top lies 0.46 eV below r²SCAN's, and its conduction-band bottom 0.18 eV above r²SCAN's, whose gap is 0.94 eV with the supercell's settings. These values leave out spin–orbit coupling, which narrows the ground state's gap by 0.04 eV. Unless it is said below, a deep level stays put while those edges move, so its depth changes by that edge's shift.", "An electron that might trap itself beside it wasn't sought. Only the nearest neighbours are listed, so longer bonds may be left out.", "The remaining notes are on the crystal's structure and ground state.", "r²SCAN puts Cu's and Ag's filled d levels too high, so such a compound's gap is typically 0.8 to 1.5 eV too narrow, and can close."], "caution": "Some of these results are doubtful; see the notes after them.", "values": {"stable_charges": null, "transition_levels": null, "formation_energy_with_fermi_level_at_valence_band_top_eV": null, "formation_energy_with_fermi_level_in_mid_gap_eV": null}, "structure": {"cell": {"a": 6.041, "b": 6.302, "c": 9.595}, "sites": [["Ag", "4c", 0.0278, 0.2532, 0], ["Ag", "4c", 0.2467, 0.0011, 0.2569], ["Bi", "2a", 0, 0, 0.6459], ["Bi", "2b", 0, 0.5, 0.3554], ["O", "4c", 0.1085, 0.7139, 0.5075], ["O", "4c", 0.1738, 0.6844, 0.1968], ["O", "4c", 0.1969, 0.8214, 0.8186]], "relaxed_in": "r²SCAN", "starting_structure": "a measured one from the Crystallography Open Database"}, "ground_state": {"method": "r²SCAN", "program": "our DFT code", "energy_above_hull_meV_per_atom": 0, "magnetic_order": "none"}, "notes_on_the_results": {"notes": ["Charges from +2 to −2 were calculated, in a supercell of 96 atoms whose images lie 12.1 Å apart. There, at one mean-value k-point, away from Γ, VASP relaxed 21 defect structures with PBEsol, and then, with r²SCAN, the best at each charge that the defect held. A relaxation stops, often at its first step in the second functional, once it is predicted to gain under 4 meV more in the first or 8 meV in the second, and that gain is counted. One that runs out of steps may have up to 50 meV left. The size correction (after Kumagai and Oba) uses a static permittivity of 20 to 23 by axis. Of three sites it is on the one that is lowest at a charge of 0, by 0.07 and 0.18 eV in PBEsol. Its other charges were started only there, and on another site its levels may differ.", "The defect's levels aren't settled, since the search for a trapped hole found only one that is spread over many atoms, whose depth this method can't give.", "What follows is what came out all the same, and none of it is settled. As the Fermi level rises through the gap, the defect's charge goes from +2 to 0, then −2. (+2/0) isn't settled: at a charge of +1, its electron might trap itself in so polar a crystal, and no distortion that would trap it was calculated. Whatever that state's energy, the charges +2 and 0 cross 0.33 eV above the valence-band top and 1.26 eV below the conduction-band bottom. The charge of 0 may not be stable at all, since the state at a charge of +1 may lie lower. (0/−2) lies 1.07 eV above the valence-band top and 0.51 eV below the conduction-band bottom. It takes more than one electron at once (negative U), and there the charge −1 lies 0.13 eV higher.", "At a charge of 0, it has 2 Ag at 2.39 to 2.52 Å and 2 Bi at 2.52 to 2.88 Å, where O had 2 Bi at 2.09 to 2.33 Å and 1 Ag at 2.21 Å, and lies 1.0 Å off the site, and one O atom has moved 0.9 Å away from the defect's site. At a charge of +2, it has 1 O at 1.63 Å and 1 Ag at 2.38 Å, where O had 2 Bi at 2.09 to 2.33 Å and 1 Ag at 2.21 Å (of which 2 Bi are now 2.74 to 3.17 Å away), and lies 1.7 Å off the site, and one Ag atom has moved 0.9 Å away from the defect's site. At a charge of −2, it has 2 Ag at 2.38 to 2.55 Å and 1 Bi at 2.54 Å, where O had 2 Bi at 2.09 to 2.33 Å and 1 Ag at 2.21 Å (of which 1 Bi is now 2.91 Å away), and lies 0.9 Å off the site, and 2 O atoms have moved 0.9 to 1.1 Å off their sites.", "Formation energy, not settled: 7.56 eV with the Fermi level in mid-gap (6.91 eV at the valence-band top and 6.54 eV at the conduction-band bottom), with chemical potentials, counted from the elements at 0 K, of −6.33 eV for S and −0.21 eV for O, in equilibrium with solid Bi₄O₇ from the Materials Project, solid Ag₂₅Bi₃O₁₈ from the Materials Project and solid Bi₁₄O₂₀(SO₄) from the Materials Project. By these energies the crystal can't form from O₂ at 1000 K and 1 bar (−1.10 eV for O), so the growth that needs the least of that gas is taken, whether or not it is the best.", "At a charge of −2 the defect can capture a hole from the valence-band top, which frees 0.94 eV. Its luminescence isn't settled, since with the atoms held the charge of −1 didn't stay on the defect, so these numbers are only for information. The atoms then move, by 10.5 amu^½ Å in mass-weighted distance, and give 0.34 eV to phonons, so the emission peaks at 0.61 eV. By the forces that set off that motion, the phonons' mean energy is 16 meV, and so the Huang–Rhys factor is 21. That makes the band 0.17 eV wide at half its height in the cold, and 0.32 eV at 300 K. The two states' parabolas cross 0.28 eV up, which is the classical barrier to capture without light. Any error in HSE06's gap passes into these energies. This capture is at the level (−1/−2), 0.94 eV above the valence-band top and 0.64 eV below the conduction-band bottom. That isn't among the levels above, since the state at a charge of −1 misses being stable by 0.13 eV where it comes nearest. In that state, with one unpaired electron and 74% of the atoms' spin on six O and one Bi, it has 2 Ag at 2.39 to 2.51 Å and 2 Bi at 2.54 to 2.90 Å, where O had 2 Bi at 2.09 to 2.33 Å and 1 Ag at 2.21 Å, and lies 1.0 Å off the site, and one O atom has moved 1.0 Å away from the defect's site.", "These further numbers aren't settled. A state at a charge of +1 isn't counted, since a carrier might trap itself more deeply. If it is counted, then by r²SCAN's own states, at +2, +1, 0, −1 and −2, the metastable (+2/+1) lies 0.65 eV above the valence-band top. A carrier in a wide orbital is counted from its band edge there, and moves with it from r²SCAN to HSE06. The energy of so spread a hole depends on the cell. At its one k-point, the perfect crystal's highest filled level lies 0.12 eV below the valence-band top."], "on_the_method": {"known_error": "This sort of defect wasn't checked systematically, but donors' levels deeper than 0.1 eV were 0.4 eV from measured ones on average, and anion vacancies' 0.6 eV; formation energies were 0.5 eV off for Schottky and Frenkel pairs, nearly all in halides, and a like calculation of neutral oxygen vacancies was 0.8 eV off."}}, "run_times": {"this_property": ["Our DFT code, r²SCAN single point (24 atoms, 24 k-points): 17 s on 4 vCPUs (AMD EPYC).", "Our DFT code, HSE06 single point with band energies (24 atoms, 54 k-points, bands at 4 k-points): 5.7 min on 16 vCPUs (AMD EPYC).", "Our DFT code, r²SCAN single point with band energies (24 atoms, 75 k-points, bands at 4 k-points): 41 s on 4 vCPUs (AMD EPYC).", "Our DFT code, r²SCAN DFPT Γ-point phonons, permittivity and Born charges with their ground state (24 atoms, 72 k-points, further k-points of its own for the field's response): 3.7 min on 16 vCPUs (AMD EPYC).", "pydefect, finite-size charge corrections, 21 runs: 2 to 3 s each on 4 vCPUs (AMD EPYC), summing to 53 s.", "Its runs, timed or not, include those on the perfect crystal, and any on an element, but not those behind its hull of competing phases."]}}